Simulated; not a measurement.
{"formula": "Ti5ZnAl3", "space_group": "P6_3/mcm", "property": "electric field gradients and quadrupole couplings", "method": {"name": "r²SCAN", "program": "dft", "known_error": "In our tests on 74 crystals, none a known magnet or with a U, 83 quadrupole couplings lay typically 10% from the measured ones, but small ones can be far off, and in four salts with nearly degenerate d orbitals Fe's Mössbauer splittings were mostly 1.6 to 3 times too large."}, "notes": ["The gradients are for atoms at rest. Vzz is the tensor's principal value of largest size. A coupling is the size of eQVzz/h, for the isotope's tabulated quadrupole moment Q (Stone, IAEA, INDC(NDS)-0833, 2021). A site's number counts its element's sites in the structure's order.", "The gradients are those of the magnetic state, whose order, uneven filling of the orbitals or slight distortion can give a site a gradient or an asymmetry that the structure's symmetry forbids. Where it makes a site's atoms differ, the largest is given. An NQR line leaves out the hyperfine field of that order, which would split it."], "caution": "Some of these results are doubtful; see the notes after them.", "values": {"sites": {"Ti1": {"Vzz_1e21_V_per_m2": 0.26, "asymmetry": 0.0, "isotope": "49Ti", "quadrupole_coupling_size_MHz": 1.54, "highest_NQR_line_MHz": 0.33}, "Ti2": {"Vzz_1e21_V_per_m2": -3.61, "asymmetry": 0.56, "isotope": "49Ti", "quadrupole_coupling_size_MHz": 21.6, "highest_NQR_line_MHz": 4.47}, "Zn": {"Vzz_1e21_V_per_m2": -0.83, "asymmetry": 0.0, "isotope": "67Zn", "quadrupole_coupling_size_MHz": 2.44, "highest_NQR_line_MHz": 0.733}, "Al": {"Vzz_1e21_V_per_m2": -1.8, "asymmetry": 0.32, "Vzz_axis": "at right angles to c", "isotope": "27Al", "quadrupole_coupling_size_MHz": 6.37, "highest_NQR_line_MHz": 1.87}}}, "structure": {"cell": {"a": 7.869, "c": 5.423}, "sites": [["Ti", "4d", "1/3", "2/3", 0], ["Ti", "6g", 0.3003, 0, 0.25], ["Zn", "2b", 0, 0, 0], ["Al", "6g", 0.6356, 0, 0.25]], "relaxed_in": "r²SCAN", "starting_structure": "a calculated one from the Alexandria database"}, "ground_state": {"method": "r²SCAN", "program": "dft", "energy_above_hull_meV_per_atom": 29, "magnetic_order": "antiferromagnetic"}, "notes_on_the_results": {"notes": ["By Löwdin's projections, Al's p orbital along the axis of Vzz holds 0.97 electrons, and the two across it 0.89 each on average. These counts move charge from anions to cations, so they compare only between sites with like neighbours, and to about 0.03 electron. In our tests an imbalance of under 0.2 electron followed the gradient poorly.", "At Ti1, Ti2 and Zn, a coarser mesh of k-points may change the gradient by up to a quarter, or by 0.04 × 10²¹ V/m² where it is small.", "The remaining notes are on the crystal's structure and ground state.", "DFT often gives a metal weak moments that the real one lacks, so this one's may not be real."]}, "run_times": {"this_property": ["r²SCAN single point with electric field gradients, 2 runs (18 atoms, spin-polarised): 77 s (441 k-points) and 2.5 min (768 k-points) on 16 vCPUs (Intel Xeon).", "r²SCAN single point (18 atoms, 441 k-points, spin-polarised): 89 s on 16 vCPUs (Intel Xeon).", "Together these used 84 vCPU-minutes."]}}